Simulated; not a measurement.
{"formula": "CaBi2", "space_group": "Cmcm", "property": "sound speeds, the Debye temperature, and rough estimates of the thermal conductivity", "method": {"name": "Christoffel's equation for sound, starting from the crystal as relaxed in r²SCAN", "program": "VASP 6.6.1", "run_in": "r²SCAN", "by_quantity": ["Debye temperature, longitudinal speed of sound, transverse speed of sound: r²SCAN, from the elastic constants"], "in_general": "The elastic constants, from strained cells in the ground state's own method, give the speeds and the Debye temperature. Cahill's model gives the conductivity of a glass, and Slack's formula a rough one for the crystal, with no scattering calculated and the anharmonicity guessed from Poisson's ratio. In our test on 51 measured crystals, with r²SCAN's elastic constants, Slack's was typically off by a factor of 2.6, either way. The ground state's own program gives the stresses. Our own scripts fit the elastic constants to them, and apply the published formulas."}, "caution": "Some of these results are doubtful; see the notes after them.", "structure": {"cell": {"a": 4.784, "b": 17.467, "c": 4.49}, "sites": [["Ca", "4c", 0, 0.1023, 0.25], ["Bi", "4c", 0, 0.4369, 0.25], ["Bi", "4c", 0, 0.7424, 0.25]], "relaxed_in": "r²SCAN", "starting_structure": "a measured one from the Crystallography Open Database"}, "values": {"longitudinal_sound_speed_of_a_polycrystal_in_km/s": 2.76, "shear_sound_speed_of_a_polycrystal_in_km/s": 1.46, "Debye_mean_of_the_sound_speeds_in_km/s": 1.6, "highest_sound_speed_in_any_direction_in_km/s": 3.23, "lowest_sound_speed_in_any_direction_in_km/s": 1.07, "acoustic_impedance_of_a_polycrystal_in_MRayl": 22.3, "Debye_temperature_from_the_elastic_constants_in_K": 151, "least_lattice_thermal_conductivity_at_300_K_by_Cahill's_model_in_W/(m_K)": 0.31, "lattice_thermal_conductivity_at_300_K_by_Slack's_formula_in_W/(m_K)": null}, "notes_on_the_results": {"notes": ["Sound, from the elastic constants by VASP's r²SCAN: in a polycrystal 2.76 km/s lengthwise and 1.46 in shear, from a bulk modulus of 38.7 GPa, a shear modulus of 17.2 GPa and a density of 8.11 g/cm³. Its acoustic impedance is 22.3 MRayl.", "The three waves' speeds in km/s are 3.03, 1.91 and 1.07 along a; 2.58, 1.58 and 1.07 along b; 2.73, 1.91 and 1.58 along c. Over all directions they range from 1.07 to 3.23.", "Debye temperature: 151 K, from a mean speed of 1.60 km/s, which is over the single crystal's directions and weights the slowest waves most.", "Cahill's model gives 0.31 W/(m K) at 300 K for the conductivity that its lattice would have as a glass, which is roughly the least that it could have.", "In r²SCAN it is a metal, whose electrons carry and scatter heat, so Slack's estimate is left out.", "A strain moves atoms by up to 0.14 Å, so a constant may depend on the strain's size."]}, "run_times": {"this_calculation": ["The learned potential PET-OMat, finite-difference Hessian to precondition DFT's relaxation, 7 runs (6 atoms): 8 to 10 s each on 4 vCPUs (Intel Xeon), summing to 68 s.", "VASP, r²SCAN relaxation in a fixed cell for the elastic constants, 7 runs (6 atoms, 2,940 k-points): from 22 min (3 steps) to 3.3 h (12 steps) on 32 vCPUs, summing to 11 h.", "VASP, r²SCAN single point for the elastic constants (6 atoms, 2,940 k-points): 19 min on 16 vCPUs (Intel Xeon).", "Together these used 348 vCPU-hours."]}}